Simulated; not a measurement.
{"formula": "CdS", "space_group": "Fm-3m", "property": "point defect", "of": {"defect": "F on S's site"}, "method": {"name": "HSE06 supercell at one k-point, with the atoms held where r²SCAN left them after a search in PBEsol, and corrected for its size", "program": "VASP 6.6.1, with our DFT code for the band gap and the permittivities, and pydefect 0.10.1 for the correction"}, "notes": ["Charges from +1 to −1 were calculated, in a supercell of 54 atoms whose images lie 11.6 Å apart. There, at one mean-value k-point, away from Γ, VASP relaxed ten defect structures with PBEsol, and then, with r²SCAN, the best at each charge that the defect held. A relaxation stops, often at its first step in the second functional, once it is predicted to gain under 4 meV more in the first or 8 meV in the second, and that gain is counted. One that runs out of steps may have up to 50 meV left. The size correction (after Kumagai and Oba) uses a static permittivity of 29.", "Only the nearest neighbours are listed, so longer bonds may be left out.", "A shallow level's depth isn't the hybrid's own, since the model takes its mass and permittivity from the study in r²SCAN.", "The remaining notes are on the crystal's structure and ground state.", "A real form can lie above another if it is made at high pressure or temperature. DFT can also misrank two forms, as r²SCAN puts rutile above anatase, and hcp Co above bcc."], "caution": "Some of these results are doubtful; see the notes after them.", "values": {"host_band_gap_eV": 1.24, "stable_charges": [1, 0], "transition_levels": [{"charges": "+1/0", "above_valence_band_eV": 1.24, "below_conduction_band_eV": 0.0, "kind": "shallow donor"}]}, "measured": ["Measured on CdS (P63mc): defect level below the conduction band 35.1 meV (for F, donor).", "Measured on CdS (P63mc): defect level below the conduction band 35.1 meV, or 0.0351 eV (for F, donor, S site).", "Measured on CdS (P63mc): defect level below the conduction band 35.1 meV (for F, donor, S site)."], "structure": {"cell": {"a": 5.453}, "sites": [["Cd", "4a", 0, 0, 0], ["S", "4b", 0.5, 0.5, 0.5]], "relaxed_in": "r²SCAN", "starting_structure": "a calculated one from the Materials Project"}, "ground_state": {"method": "r²SCAN", "program": "our DFT code", "energy_above_hull_meV_per_atom": 80, "magnetic_order": "none"}, "notes_on_the_results": {"notes": ["VASP then ran HSE06 on two of the defect's structures and on the perfect cell, with the atoms held. Those are the states that were stable in r²SCAN or might become so, and the hybrid hasn't tested any other charge. The valence-band top is the perfect cell's highest level, moved by r²SCAN's step from its k-point to the true top, and the gap of 1.2 eV is HSE06's by our DFT code.", "As the Fermi level rises through the gap, the defect's charge goes from +1 to 0. (+1/0) is shallow: no deeper state of its electron was found, and a hydrogen-like model with a calculated band mass of 0.23 free-electron masses binds it by under 0.01 eV. No negative state was found to be stable in the gap.", "Counting from the valence-band top, the study from r²SCAN's energies, in the same gap, has (+1/0) shallow, under 0.01 eV from the conduction-band bottom by a hydrogen-like model.", "At a charge of +1, it has 3 Cd at 2.43 Å, where S had 6 Cd at 2.73 Å (of which 3 Cd are now 3.11 Å away), and lies 0.4 Å off the site.", "In HSE06 some of the charge is in a band at a charge of 0, so that state is left out.", "At a charge of −1 the extra electrons spread widely from each of the search's usual starting structures that settled in PBEsol, whose conduction band lies too low. So three distorted starting structures were relaxed again at a k-point where that band lies 0.35 eV higher. None gave a settled structure with those electrons localised in the gap. A DX centre isn't ruled out.", "These further numbers aren't settled. A state at a charge of 0 isn't counted, since some of the charge is in a band. If it is counted, then by HSE06's own states, at +1 and 0, (+1/0) lies 0.80 eV inside the conduction band. The energy of so spread an electron depends on the cell. At its one k-point, the perfect crystal's lowest empty level lies 0.97 eV above the conduction-band bottom, and the electron gains up to 0.12 eV by exchange with itself.", "The remaining notes are on the crystal's structure and ground state.", "The crystal lies 80 meV per atom above another structure of this formula, a measured one (COD 1011054) in space group P6_3mc.", "At its size, the gap in r²SCAN is typically 20 to 40% too narrow, by our tests, and can be under half the real one."], "on_the_method": {"known_error": "Twenty donors' levels were 0.13 eV from measured ones on average, but the eight deeper than 0.1 eV were 0.3 off and the worst 1.2."}}, "run_times": {"this_property": ["Our DFT code, r²SCAN single point (2 atoms, 6×6×6 k-mesh): 4 s on 4 vCPUs (Intel Xeon Platinum 8259CL).", "Our DFT code, HSE06 single point with band energies (2 atoms, 7×7×7 k-mesh, bands at 3 k-points): 32 s on 16 vCPUs (AMD EPYC).", "Our DFT code, r²SCAN single point with band energies (2 atoms, 432 k-points, bands at 4 k-points): 4 s on 4 vCPUs (AMD EPYC).", "Our DFT code, r²SCAN DFPT Γ-point phonons, permittivity and Born charges with their ground state (2 atoms, 7×7×7 k-mesh, further k-points of its own for the field's response): 11 s on 4 vCPUs (AMD EPYC).", "pydefect, finite-size charge corrections, 9 runs: 2 to 3 s each on 4 vCPUs (AMD EPYC), summing to 20 s.", "Its runs, timed or not, include those on the perfect crystal, and the semilocal search for the defect's structures."]}}